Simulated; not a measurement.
{"formula": "NaGeSbO5", "space_group": "C2/c", "property": "spin–orbit splittings at the band edges", "method": {"name": "r²SCAN with spin–orbit coupling", "program": "dft", "known_error": "In our tests on 11 semiconductors with no atom heavier than tellurium, r²SCAN's split-off energies were typically 5% under the measured ones (in Carrier and Wei, arXiv:cond-mat/0403409), while its gaps are usually too narrow, and its spin splittings have had only one test against measurement (Sakano et al., arXiv:1205.3005)."}, "notes": ["The bands, and so the gap, were made self-consistent with spin–orbit coupling, with no atom moved.", "The crystal has an inversion, which with time reversal keeps every level twofold, so no band's spins are split.", "The remaining notes are on the crystal's structure and ground state.", "The gap in r²SCAN is typically 20 to 30% too narrow, by our tests."], "caution": "The crystal's structure or ground state is in some doubt; see the notes after the results.", "values": {"r²SCAN_gap_without_the_coupling_eV": 3.03, "r²SCAN_gap_with_the_coupling_eV": 3.03, "valence_top_at": "Γ", "conduction_bottom_at": "Γ", "valence_spin_splitting_meV": 0, "valence_spin_splitting_coefficient_α_eV_Å": 0, "conduction_spin_splitting_meV": 0, "conduction_spin_splitting_coefficient_α_eV_Å": 0}, "structure": {"cell": {"a": 6.742, "b": 8.904, "c": 7.248, "beta": 114.75}, "sites": [["Na", "4e", 0, 0.3331, 0.25], ["Ge", "4e", 0, 0.686, 0.25], ["Sb", "4a", 0, 0, 0], ["O", "4e", 0, 0.0785, 0.25], ["O", "8f", 0.1097, 0.2023, 0.6161], ["O", "8f", 0.192, 0.4368, 0.9213]], "relaxed_in": "r²SCAN", "starting_structure": "a measured one from the Crystallography Open Database"}, "ground_state": {"method": "r²SCAN", "program": "dft", "energy_above_hull_meV_per_atom": 0, "magnetic_order": "none"}, "notes_on_the_results": {"notes": ["Without the coupling, neither edge is a threefold level that lies clear of the other bands, so no split-off energy is given.", "The remaining notes are on the crystal's structure and ground state.", "Learned potentials relaxed some other structures of this formula and put them higher, and DFT didn't calculate them, so one may still be lower."]}, "run_times": {"this_property": ["r²SCAN+SOC single point with band energies (16 atoms, 48 k-points, with a search for the band edges over many further k-points): 13 s on 16 vCPUs (AMD EPYC)."]}}